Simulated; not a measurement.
{"material": "amorphous SiO₂/largely crystalline HfO₂ with an oxide layer of 75% Ba and 25% Tb", "family": "dipole layers between amorphous silica and largely crystalline hafnia", "design": {"dopant": "Tb", "codopant": "Ba", "share": 75}, "added_cations_1e14_per_cm2": {"Ba": 5.44, "Tb": 1.81}, "method": "Learned potentials made this structure. NEP89 quenched the two films, and PET-MAD relaxed them, and then, with every mass set to 25 u, melted the middle of the stack at 5000 K, held it at 3200 K for 4.5 ps, cooled it to 1400 K in 9 ps and then to 100 K, and relaxed it. r²SCAN in our DFT code at 500 eV (PAW, Γ point, dipole correction) then relaxed it for up to 12 steps, towards 0.12 eV/Å. Atoms tagged 0 stayed where the potentials put them, and those tagged 2 moved as one body. The undoped stacks' and crystalline oxides' values were calculated beforehand in our DFT code, with the same PAW files. A threshold shift is the vacuum step of a blank, which is the same stack with a layer of HfO₂, less this stack's. The learned potential is poor for open 4f shells, so it melted Y in place of Tb, and only the DFT relaxation tells the two apart. There Tb is trivalent, with its 4f electrons held in the core, so their levels are left out of the gap.", "check_against_measurements": "This method missed its check: for six elements, differences between mean shifts were 0.32 V off, where 0.25 was allowed and predicting no change gives 0.44. That supports a large change's direction, and not its size. The other quantities are unchecked. No measured shift was compared for Ba. No measured shift was compared for Tb.", "limits": "There is no silicon channel, gate metal or fixed charge, and the layer was put at the interface by hand. The potentials have no explicit long-range electrostatics. PET-MAD's energies favour large dipoles more than r²SCAN's do, so it probably exaggerates differences between layers. The slab's free faces can set its gap. The melt's height is fixed by an assumed volume for each oxide, which the added thickness mostly repeats.", "note": "This is one small glass. Its step scatters from glass to glass by 0.6 to 1.2 V, depending on the layer, so only the mean of many is a prediction. A state's shares are as our DFT code divides it among the atoms, and another division would give other shares.", "caution": "Some of these results are doubtful; see the notes after them.", "zero_of_the_shifts": "The blank only adds HfO₂ to HfO₂, which should shift nothing, yet its vacuum step lies 0.26 ± 0.05 V from that of the stack with no layer, for an unknown cause. So the zero of these shifts is unsure by about that much, and those from the blank were mostly more negative than the measured ones.", "threshold_shift_of_all_cells_V": {"mean": -1.059, "standard_error": 0.084, "cells": 127, "mean_from_the_stack_with_no_layer": -0.798}, "r2SCAN": {"vacuum_step_hafnia_less_silica_eV": 1.15, "slab_gap_eV": 2.834, "highest_filled_state_shares": {"Si": 0.0, "O": 0.95, "Hf": 0.05, "Ba": 0.0, "Tb": 0.0}, "lowest_empty_state_shares": {"Si": 0.31, "O": 0.67, "Hf": 0.0, "Ba": 0.02, "Tb": 0.0}, "threshold_shift_V": -2.391, "largest_force_left_eV_per_angstrom": 0.088, "dopants": {"Ba": {"effective_coordination_number": 5.78, "oxygen_bond_angstrom": 2.711, "share_of_its_oxygens_on_Si": 0.75, "share_of_its_oxygens_on_Hf": 0.5}, "Tb": {"effective_coordination_number": 6.3, "oxygen_bond_angstrom": 2.31, "share_of_its_oxygens_on_Si": 0.27, "share_of_its_oxygens_on_Hf": 0.82}}, "Si_O_Si_bridges": 40, "oxygens_on_one_Si": 16, "O_O_bonds": 0}, "structure_from_the_learned_potentials": {"cell_angstrom": [10.5, 10.5, 30.0], "elements": "Si Si O O O O Si Si O Si Si Si O O Si O O O O O Si Si Si O Si Si O O Si Si O Si O O O O O Si Si O O O O O O O O O O O Si O Si O O O Si O O O Si O O O O O O O O Si Si O O O O O Hf Hf Hf O O O Hf O O O O O Hf O Hf O Hf O O O O Hf O O Hf O Hf Hf Hf O O Hf Hf O Hf O O O O O Hf O O O O O Hf Hf Hf O Hf O Hf O O O O O O Hf O O O O O Hf O Hf O O Ba Ba Ba O Ba Tb O Ba O O O O Tb Ba O", "tags": "11101110100010000010101010011111000100001110011001001010010111100110010111211111121212222121212112221222111211222212111221212112221111222222112111111111111111111", "positions_angstrom": [[0.34, 0.417, 13.776], [8.179, 1.078, 9.395], [3.377, 4.496, 11.366], [2.651, 1.291, 7.422], [0.641, 7.257, 16.084], [7.952, 6.478, 12.538], [2.264, 7.095, 15.855], [8.625, 1.405, 6.313], [3.164, 6.91, 17.253], [2.862, 2.906, 7.353], [1.826, 6.92, 8.706], [10.411, 3.842, 6.263], [2.526, 5.927, 14.787], [6.499, 3.457, 7.586], [7.624, 4.631, 7.63], [4.256, 3.054, 6.431], [7.015, 5.874, 6.806], [8.949, 10.359, 5.89], [1.796, 10.465, 14.27], [7.37, 8.236, 5.764], [0.614, 1.5, 10.796], [3.783, 0.12, 7.46], [2.365, 4.173, 10.102], [3.461, 9.398, 6.429], [6.784, 7.414, 11.833], [7.291, 8.768, 8.971], [8.755, 1.414, 7.956], [8.631, 4.384, 14.094], [8.962, 5.213, 12.698], [7.404, 3.914, 10.379], [6.668, 8.706, 12.732], [8.878, 4.478, 15.755], [2.096, 7.242, 5.559], [6.136, 8.044, 8.081], [7.091, 1.838, 5.827], [3.42, 2.116, 14.352], [9.135, 4.276, 7.176], [0.604, 6.722, 6.047], [6.324, 7.329, 6.617], [3.176, 3.6, 8.811], [5.843, 1.707, 13.446], [0.553, 1.448, 12.429], [5.916, 4.138, 10.919], [7.843, 4.937, 9.194], [9.776, 2.42, 5.681], [7.307, 7.876, 10.337], [1.605, 8.335, 9.481], [1.421, 3.504, 6.846], [3.222, 7.095, 7.882], [8.495, 4.077, 11.58], [3.409, 7.758, 6.404], [8.639, 8.682, 8.012], [4.889, 4.876, 11.92], [4.869, 7.239, 5.895], [5.395, 6.448, 11.866], [10.0, 7.893, 5.782], [8.78, 8.806, 6.363], [1.571, 0.417, 10.105], [7.026, 10.352, 9.218], [9.537, 1.082, 10.369], [4.904, 2.742, 14.217], [4.935, 4.234, 13.421], [1.811, 5.671, 9.765], [5.224, 0.85, 7.235], [3.758, 9.966, 8.921], [10.481, 5.604, 12.652], [7.372, 2.315, 10.06], [0.204, 5.249, 5.426], [0.657, 6.54, 7.664], [2.562, 9.601, 10.004], [5.748, 2.313, 6.714], [1.203, 3.038, 10.489], [4.295, 5.732, 19.492], [10.366, 4.101, 16.189], [7.93, 2.582, 24.568], [1.856, 2.115, 16.851], [1.868, 9.465, 19.266], [6.474, 2.169, 17.221], [5.166, 7.693, 20.374], [5.697, 8.358, 18.469], [3.079, 9.192, 11.439], [2.68, 6.087, 24.562], [9.811, 6.913, 17.709], [10.371, 2.585, 24.511], [3.254, 0.393, 19.836], [7.932, 6.081, 24.563], [2.673, 9.586, 24.566], [10.325, 7.838, 22.555], [9.076, 7.834, 24.141], [3.06, 8.404, 15.224], [6.489, 9.582, 23.041], [4.076, 2.87, 20.076], [9.077, 0.831, 24.143], [0.921, 7.675, 18.72], [7.602, 4.329, 22.752], [8.555, 8.407, 17.744], [8.515, 10.361, 20.07], [3.823, 0.833, 24.141], [5.075, 0.832, 22.556], [7.604, 0.83, 22.755], [5.55, 4.238, 20.283], [5.076, 7.831, 22.554], [3.823, 7.835, 24.138], [3.826, 4.334, 24.143], [10.103, 0.925, 20.461], [6.004, 9.568, 20.768], [1.255, 5.9, 20.919], [1.24, 6.087, 23.035], [7.367, 9.802, 18.661], [3.229, 8.058, 19.997], [6.49, 6.081, 23.04], [7.603, 7.834, 22.753], [5.075, 4.333, 22.558], [10.327, 0.833, 22.555], [4.734, 0.212, 16.086], [10.372, 6.086, 24.508], [2.348, 6.25, 19.283], [6.43, 2.518, 20.963], [5.866, 0.812, 18.638], [2.353, 7.838, 22.747], [2.354, 0.837, 22.75], [8.429, 5.955, 16.246], [6.488, 2.579, 23.041], [4.46, 8.814, 16.828], [1.237, 9.587, 23.036], [9.58, 2.682, 19.323], [5.026, 1.009, 20.473], [10.367, 9.587, 24.511], [1.24, 2.586, 23.038], [2.678, 2.586, 24.567], [6.349, 6.101, 20.898], [5.779, 8.019, 15.665], [7.968, 0.7, 17.234], [8.037, 3.207, 16.345], [5.114, 9.582, 24.509], [9.076, 4.331, 24.139], [5.12, 2.582, 24.515], [5.122, 6.086, 24.514], [7.925, 9.583, 24.574], [2.354, 4.336, 22.752], [9.429, 5.617, 19.126], [10.464, 4.36, 20.26], [10.326, 4.332, 22.553], [2.772, 0.708, 15.878], [0.612, 0.606, 18.715], [1.5, 4.425, 18.863], [5.502, 5.584, 16.618], [1.437, 3.822, 14.158], [4.574, 9.852, 13.361], [1.028, 2.55, 20.921], [8.187, 1.715, 13.006], [2.269, 2.323, 19.078], [0.877, 9.823, 20.934], [1.37, 7.761, 12.863], [5.394, 3.066, 15.744], [10.128, 1.375, 14.873], [9.923, 9.689, 13.331], [2.635, 9.839, 17.379], [9.966, 2.015, 17.136], [8.167, 8.377, 14.947], [6.209, 3.724, 18.413]]}, "structure_after_r2SCAN": {"cell_angstrom": [10.5, 10.5, 30.0], "elements": "Si Si O O O O Si Si O Si Si Si O O Si O O O O O Si Si Si O Si Si O O Si Si O Si O O O O O Si Si O O O O O O O O O O O Si O Si O O O Si O O O Si O O O O O O O O Si Si O O O O O Hf Hf Hf O O O Hf O O O O O Hf O Hf O Hf O O O O Hf O O Hf O Hf Hf Hf O O Hf Hf O Hf O O O O O Hf O O O O O Hf Hf Hf O Hf O Hf O O O O O O Hf O O O O O Hf O Hf O O Ba Ba Ba O Ba Tb O Ba O O O O Tb Ba O", "tags": "11101110100010000010101010011111000100001110011001001010010111100110010111211111121212222121212112221222111211222212111221212112221111222222112111111111111111111", "positions_angstrom": [[0.326, 0.534, 13.718], [8.175, 1.082, 9.402], [3.369, 4.502, 11.334], [2.651, 1.291, 7.422], [0.612, 7.41, 15.96], [7.898, 6.504, 12.496], [2.237, 7.24, 15.749], [8.625, 1.405, 6.313], [3.126, 7.072, 17.146], [2.862, 2.906, 7.353], [1.826, 6.92, 8.706], [10.411, 3.842, 6.263], [2.488, 6.078, 14.666], [6.499, 3.457, 7.586], [7.624, 4.631, 7.63], [4.256, 3.054, 6.431], [7.015, 5.874, 6.806], [8.949, 10.359, 5.89], [1.787, 10.566, 14.151], [7.37, 8.236, 5.764], [0.602, 1.531, 10.762], [3.783, 0.12, 7.46], [2.35, 4.182, 10.09], [3.461, 9.398, 6.429], [6.751, 7.449, 11.79], [7.291, 8.768, 8.971], [8.755, 1.414, 7.956], [8.714, 4.503, 14.033], [8.97, 5.291, 12.614], [7.387, 3.919, 10.375], [6.628, 8.763, 12.648], [8.849, 4.665, 15.696], [2.096, 7.242, 5.559], [6.136, 8.044, 8.081], [7.091, 1.838, 5.827], [3.368, 2.262, 14.221], [9.135, 4.276, 7.176], [0.604, 6.722, 6.047], [6.324, 7.329, 6.617], [3.176, 3.6, 8.811], [5.842, 1.824, 13.49], [0.527, 1.568, 12.381], [5.893, 4.162, 10.876], [7.843, 4.937, 9.194], [9.776, 2.42, 5.681], [7.34, 7.87, 10.307], [1.592, 8.361, 9.423], [1.421, 3.504, 6.846], [3.222, 7.095, 7.882], [8.477, 4.097, 11.563], [3.409, 7.758, 6.404], [8.639, 8.682, 8.012], [4.875, 4.93, 11.869], [4.869, 7.239, 5.895], [5.36, 6.501, 11.767], [10.0, 7.893, 5.782], [8.78, 8.806, 6.363], [1.579, 0.432, 10.116], [7.026, 10.352, 9.218], [9.542, 1.084, 10.336], [4.858, 2.873, 14.191], [4.948, 4.346, 13.377], [1.809, 5.675, 9.742], [5.224, 0.85, 7.235], [3.758, 9.966, 8.921], [10.478, 5.697, 12.474], [7.361, 2.325, 10.035], [0.204, 5.249, 5.426], [0.657, 6.54, 7.664], [2.552, 9.604, 9.997], [5.748, 2.313, 6.714], [1.171, 3.061, 10.403], [4.258, 5.971, 19.39], [10.317, 4.286, 16.185], [7.886, 2.848, 24.454], [1.845, 2.337, 16.72], [1.823, 9.716, 19.165], [6.428, 2.384, 17.156], [5.121, 7.941, 20.278], [5.656, 8.572, 18.353], [3.074, 9.158, 11.412], [2.636, 6.353, 24.448], [9.783, 7.138, 17.622], [10.328, 2.851, 24.397], [3.233, 0.633, 19.67], [7.888, 6.347, 24.449], [2.63, 9.852, 24.451], [10.282, 8.104, 22.44], [9.033, 8.1, 24.026], [3.025, 8.539, 15.112], [6.446, 9.848, 22.926], [4.037, 3.116, 19.995], [9.034, 1.097, 24.029], [0.879, 7.913, 18.604], [7.559, 4.595, 22.637], [8.516, 8.622, 17.628], [8.498, 10.601, 19.935], [3.78, 1.099, 24.027], [5.032, 1.098, 22.442], [7.561, 1.096, 22.641], [5.513, 4.488, 20.209], [5.032, 8.097, 22.44], [3.78, 8.101, 24.024], [3.782, 4.6, 24.028], [10.062, 1.18, 20.372], [5.978, 9.813, 20.637], [1.211, 6.149, 20.802], [1.196, 6.353, 22.921], [7.327, 10.02, 18.564], [3.194, 8.311, 19.864], [6.446, 6.347, 22.926], [7.56, 8.099, 22.639], [5.032, 4.598, 22.444], [10.283, 1.099, 22.441], [4.653, 0.392, 16.003], [10.329, 6.352, 24.394], [2.313, 6.49, 19.182], [6.395, 2.764, 20.848], [5.839, 1.036, 18.545], [2.31, 8.104, 22.632], [2.311, 1.102, 22.635], [8.387, 6.151, 16.131], [6.445, 2.845, 22.927], [4.392, 8.997, 16.748], [1.194, 9.853, 22.921], [9.522, 2.926, 19.228], [4.981, 1.262, 20.374], [10.324, 9.853, 24.396], [1.197, 2.852, 22.923], [2.635, 2.852, 24.452], [6.314, 6.359, 20.78], [5.716, 8.251, 15.554], [7.921, 0.901, 17.111], [7.96, 3.405, 16.217], [5.071, 9.848, 24.394], [9.033, 4.597, 24.024], [5.077, 2.848, 24.4], [5.079, 6.352, 24.4], [7.881, 9.848, 24.459], [2.311, 4.601, 22.637], [9.361, 5.855, 19.02], [10.419, 4.623, 20.164], [10.283, 4.598, 22.438], [2.702, 0.886, 15.78], [0.582, 0.863, 18.611], [1.445, 4.694, 18.736], [5.509, 5.794, 16.605], [1.38, 3.961, 14.172], [4.564, 9.949, 13.332], [0.984, 2.817, 20.797], [8.179, 1.856, 13.102], [2.232, 2.591, 18.963], [0.837, 10.086, 20.818], [1.29, 7.881, 12.868], [5.257, 3.244, 15.729], [10.16, 1.5, 14.833], [9.862, 9.841, 13.27], [2.54, 10.002, 17.232], [9.915, 2.191, 17.092], [8.112, 8.566, 14.892], [6.182, 3.95, 18.331]]}, "notes_on_the_results": {"known_limit": "Where our DFT code holds a lanthanide's 4f shell in the core, it uses pslibrary's PAW files with an added f projector. That projector was set by agreement with VASP, so a repeat in VASP isn't wholly independent. "}, "run_times": ["melt and quench of 2 cells with the learned potential PET-MAD, 64 runs (161 atoms): 2,252 to 5,806 s each on 4 vCPUs (AMD EPYC, Intel Xeon).", "r²SCAN relaxation in our DFT code, 127 runs (161 atoms): 147 to 1,047 s each on 16 vCPUs (AMD EPYC, Intel Xeon).", "HSE06 single point in our DFT code, 4 runs (161 atoms): 501 to 868 s each on 16 vCPUs (AMD EPYC, Intel Xeon)."]}